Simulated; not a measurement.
{"series": "H2O* + Cl* → HCl* + OH* on Ir(111)", "what_changes": "the layer that covers the face", "about": "These values are gathered from the members' own records, and the series may have further members that aren't given here. A pair of members is compared in the methods that have both. The methods disagree on it if two put it in opposite orders, each by more than any stated margin, and it's otherwise too close to tell if one is within that margin. Signs are counted likewise. A percentage is null where the mean size is within the margin. Agreement between methods doesn't show that they're right.", "quantities": [{"quantity": "the top above the reactants, in eV", "methods_and_checks": ["Plane-wave PAW DFT. rev-vdW-DF2 made the structures and vibrations, from starts that learned potentials proposed, and r²SCAN+rVV10, optB88-vdW and RPBE are single points on those structures. optB88-vdW is close kin to rev-vdW-DF2, so their agreement shows little. RPBE has no dispersion, so it binds large fragments too weakly, to the slab and to each other. A star marks what is adsorbed. Energies are electronic, with no zero-point energy unless they say so. PET-MAD ran with D3 dispersion. A covered cell keeps its whole layer, and no barrier to getting through that is counted. Against 15 barriers of small molecules on Ru, Rh, Ir and NiAl, derived from measurements (three are those of functionals that match molecular beams, one of them RPBE), the mean absolute error was 0.41 eV (46% of the mean size) in rev-vdW-DF2, 0.50 (55%) in r²SCAN+rVV10, 0.35 (39%) in optB88-vdW and 0.16 (18%) in RPBE. On average rev-vdW-DF2 put the 7 from the gas 0.56 eV (77%) too low, the 5 splittings on the surface 0.29 eV (31%) too low and the 3 recombinations 0.28 eV (22%) too high. In rev-vdW-DF2, 29 differences between them of over 0.2 eV (0.87 on average) were 58% off, and 86% had the right sign. So rev-vdW-DF2 missed our pass mark (0.2 eV and 25%, with differences under 50% off and 85% right in sign). RPBE met it. Trends between faces are barely tested. No measured case had a halogen, a precursor or a large ligand, or was on Mo or a silicide. That check is of clean faces. Among spectators only two values were checked, water's binding among O on Ru and CO's barrier to burning among O on Rh (with 0.44 of a layer, against the measured 0.5), and the mean absolute error was 0.18 eV (20% of the mean size) in rev-vdW-DF2, 0.33 (37%) in r²SCAN+rVV10, 0.18 (21%) in optB88-vdW and 0.27 (30%) in RPBE. These are too few for a pass."], "members": [{"member": "none", "rev-vdW-DF2": 1.48, "r²SCAN+rVV10": 1.64, "optB88-vdW": 1.4, "RPBE": 1.37}, {"member": "Cl*, 8 in the cell, or 7.8 a nm²", "note": "Its own record lists doubts. ", "rev-vdW-DF2": 1.25, "r²SCAN+rVV10": 1.48, "optB88-vdW": 1.28, "RPBE": 0.92}], "agreement": {"margin": 0.05, "all methods but RPBE": {"on_each_member's_sign": {"agree": 2, "disagree": 0}, "on_each_pair's_order": {"agree": 1, "disagree": 0}}, "all methods": {"on_each_member's_sign": {"agree": 2, "disagree": 0}, "on_each_pair's_order": {"agree": 1, "disagree": 0}}, "r²SCAN+rVV10 against rev-vdW-DF2": {"on_each_member's_sign": {"agree": 2, "disagree": 0}, "on_each_pair's_order": {"agree": 1, "disagree": 0}, "mean_difference": 0.195, "mean_absolute_difference_as_percent_of_the_mean_size": 14.3, "mean_absolute_difference_in_changes_between_members_as_percent_of_their_mean_size": 30.4}, "optB88-vdW against rev-vdW-DF2": {"on_each_member's_sign": {"agree": 2, "disagree": 0}, "on_each_pair's_order": {"agree": 1, "disagree": 0}, "mean_difference": -0.025, "mean_absolute_difference_as_percent_of_the_mean_size": 4.0, "mean_absolute_difference_in_changes_between_members_as_percent_of_their_mean_size": 47.8}, "RPBE against rev-vdW-DF2": {"on_each_member's_sign": {"agree": 2, "disagree": 0}, "on_each_pair's_order": {"agree": 1, "disagree": 0}, "mean_difference": -0.22, "mean_absolute_difference_as_percent_of_the_mean_size": 16.1, "mean_absolute_difference_in_changes_between_members_as_percent_of_their_mean_size": 95.7}}}]}